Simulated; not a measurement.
{"formula": "Cs2PbCdBr6", "space_group": "Fm-3m", "property": "effective masses", "method": {"name": "r²SCAN+rVV10 without spin–orbit coupling or phonons, as the bare bands' conductivity masses, averaged over each edge's carriers at 300 K", "program": "The DFT code and BoltzTraP2 26.3.1", "known_error": "Without spin–orbit coupling, masses in compounds of Tl, Pb, Bi, Po or At can be far off, and in our tests on two lead chalcogenides were about four times the measured ones or more."}, "notes": ["The distance to the next band is the least at one k-point, among the states within 0.1 eV of the edge.", "Spin–orbit coupling on its heavy atoms can change the masses markedly.", "The remaining notes are on the crystal's structure and ground state.", "Without spin–orbit coupling, the gap in r²SCAN+rVV10 of a halide of Tl or Pb is typically about 10% too narrow.", "With spin–orbit coupling a gap in r²SCAN+rVV10 is usually too narrow, so it needn't be nearer the real one than the gap without."], "values": {"electron_mass_mₑ": 0.28, "electron_density_of_states_mass_mₑ": 0.7, "effective_density_of_conduction_states_at_300_K_per_cm3": 1.5e+19, "conduction_bottom_at": "L", "distance_to_the_next_conduction_band_eV": 2.52, "hole_mass_mₑ": 0.59, "hole_density_of_states_mass_mₑ": 1.7, "effective_density_of_valence_states_at_300_K_per_cm3": 5.7e+19, "valence_top_at": "X", "distance_to_the_next_valence_band_eV": 0.75}, "structure": {"cell": {"a": 11.364}, "sites": [["Cs", "8c", 0.25, 0.25, 0.25], ["Pb", "4a", 0, 0, 0], ["Cd", "4b", 0.5, 0.5, 0.5], ["Br", "24e", 0.2589, 0, 0]], "relaxed_in": "r²SCAN+rVV10", "starting_structure": "a calculated one from the Alexandria database"}, "ground_state": {"method": "r²SCAN+rVV10", "program": "dft", "energy_above_hull_meV_per_atom": 22, "magnetic_order": "none"}, "run_times": {"this_property": ["r²SCAN+rVV10 single point with band energies (10 atoms, 3×3×3 k-mesh, bands at 10 k-points): 12 s on 4 vCPUs (Intel Xeon).", "r²SCAN+rVV10 single point with band energies, 5 runs (10 atoms, 3×3×3 k-mesh): from 8 s (bands at 65 k-points) to 28 s (bands at 320 k-points) on 16 vCPUs (Intel Xeon), summing to 92 s.", "BoltzTraP2, band interpolation and Boltzmann transport (10 atoms, 2 bands, 371 irreducible k-points): 5 s on 4 vCPUs (AMD EPYC).", "Together these used 26 vCPU-minutes."]}}